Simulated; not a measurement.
{"material": "R-3m Ti₅Al₂C₃(0001) on Im-3m Cr(111)", "family": "joints between two conductors", "design": {"substrate": "Cr", "film": "Ti5Al2C3", "fit": 1}, "method": "One abrupt interface between two stoichiometric slabs in vacuum, at 0 K, with the film strained to the substrate. Indices are on the axes of each space group's standard setting. Each crystal was relaxed beforehand in r²SCAN+rVV10 in VASP. The learned potential PET-MAD ranked its faces and endings, and with D3 chose the arrangement, and but for magnetic metals and some other magnets set the film's thinning and inner displacements and each slab's far face, which DFT holds as they are. r²SCAN+rVV10 in our DFT code (PAW, 480 eV, dipole correction) relaxed up to 6 Å on each side of the interface, and the same atoms of each slab alone, for up to three pairs of endings. The values are those of the pair with the highest work of separation less the cost of its two cuts, which is the potential's less what the bare slabs gain in DFT.", "check_against_measurements": {"summary": "The works were compared with published values for 30 pairs. The 6 pairs of solid elements, whose values rest on estimated surface energies, were 0.27 J/m² off (root mean square), but the 24 of a metal on a carbide, nitride or boride, mostly measured as liquid drops and then raised by 28% (the median by which the solid metals' calculated surface energies exceed their liquids' measured surface tensions), were 1.3 J/m² too high on average, and their differences hardly beat predicting none (1.15 against 1.26 J/m²). The work functions of 41 faces, nearly all of elements, were 0.31 eV off, and 0.11 eV too low on average. Works between other compounds, and the distance, are unchecked. About a fifth of the library was added after this comparison: most of its magnets, ordered alloys and semimetals, every crystal of over 24 atoms, and those with Pr, Nd or a noble gas.", "properties": {"work of separation": {"bar": "missed, with an error in a change of 1.18 J/m², against a bar of 0.45 and 1.44 for predicting no change", "least_change_taken_as_resolved": "1.45 J/m²"}, "contact potential": {"bar": "missed, with an error in a change of 0.41 eV, against a bar of 0.30 and 0.82 for predicting no change", "least_change_taken_as_resolved": "0.45 eV"}}}, "warnings": ["r²SCAN makes chromium's moments several times too large, and its real order is a spin-density wave, so these values needn't be real chromium's.", "Chromium's calculated lattice constant is 2.3% over the measured one, so the strains aren't real chromium's.", "Nothing tests how far the two crystals would react in time, or whether this interface could be grown. Other faces, endings or oxygen contents can give very different values."], "caution": "Some of these results are doubtful; see the notes after them.", "substrate": {"formula": "Cr", "space_group": "Im-3m", "lattice_lengths_A": [2.951, 2.951, 2.951], "face": "(111)", "cells_in_the_ending": 1, "outer_planes_before_relaxing": "Cr, Cr at 0.9 Å, Cr at 1.7 Å, Cr at 2.6 Å", "space_group_note": "The group is that without the spins. The cell was relaxed in a magnetic order of lower symmetry.", "bare_work_function_eV": 3.77}, "film": {"formula": "Ti5Al2C3", "space_group": "R-3m", "lattice_lengths_A": [3.061, 3.061, 48.44], "face": "(0001)", "cells_in_the_ending": 1, "outer_planes_before_relaxing": "Al, Ti at 2.3 Å", "on_the_relaxed_bare_face": "each element's outermost atom lies at a depth of 0.0 Å for Al, 2.2 Å for Ti and 3.3 Å for C", "note": "The lattice lengths are the unstrained crystal's, and the bare levels the strained film's.", "bare_work_function_eV": 4.39}, "fit": "7 cells of Ti₅Al₂C₃(0001) on 4 of Cr(111), with [1-540] along [10-1], in 60.3 Å² and 126 atoms; the film is strained by +3.1% and +3.1% in the plane and −1.6% along its normal", "values": {"work_of_separation_J_per_m2": 4.41, "shortest_distance_across_A": 2.49, "contact_potential_eV": 0.63}, "standard_errors": {"work_of_separation_J_per_m2": 0.12, "contact_potential_eV": 0.01}, "definitions": {"work_of_separation_J_per_m2": "The energy to part the interface into two relaxed slabs, with the film still strained.", "shortest_distance_across_A": "The shortest distance between an atom of the substrate and one of the film.", "contact_potential_eV": "The film's work function less the substrate's, on the bare faces that join.", "standard_errors": "Rough allowances for tied endings, a field in a slab, charge in r²SCAN's bands or a semimetal's gap on the k-mesh. They aren't statistical, and leave out the method's own error."}, "search": ["the learned potential PET-MAD, with D3's dispersion, relaxed 48 placings of 3 pairs of endings, and has a work of separation of 4.60 J/m² for this one", "Cr ends, before relaxing and in one cell of its face, in Cr, Cr at 0.9 Å, Cr at 1.7 Å, Cr at 2.6 Å", "Ti₅Al₂C₃ ends, before relaxing and in one cell of its face, in Al, Ti at 2.3 Å", "the potential has no spin, and was given V in place of Cr", "in the search, magnetic Cr kept its bulk's structure throughout"], "other_endings": ["in the same DFT with Ti₅Al₂C₃ ending in another arrangement of the same planes, which ranks 0.19 J/m² behind: contact potential +0.64 eV and work of separation 4.17 J/m², with a bare work function of 4.40 eV for Ti₅Al₂C₃ and Al–Cr nearest across (its joined cell's furthest atom, of Al, moved 1.35 Å; less sure, for a rearranged joined cell)", "in the same DFT with Ti₅Al₂C₃ ending in Ti, C at 1.1 Å, Ti at 2.4 Å, which ranks 0.73 J/m² behind: contact potential +0.89 eV and work of separation 3.61 J/m², with a bare work function of 4.66 eV for Ti₅Al₂C₃ and Ti–Cr nearest across (its joined cell's furthest atom, of Cr, moved 0.31 Å)", "another pair of endings ties with the first, in this ranking or in the potential's alone, so its values could have come first"], "bonding": "shortest distance across 2.49 Å (Al–Cr, the film's atom first); contacts within 1.17 times their covalent radii and 0.7 Å of both atoms' shortest: Al–Cr 46.4 per nm² at 2.49–3.01 Å", "magnetism": ["bulk Cr is antiferromagnetic, with 2.7 µB on Cr, which came lowest from 3 collinear starts in VASP's r²SCAN before it was relaxed, by 293 meV for each magnetic atom; longer and non-collinear orders weren't tried, and the real crystal's may differ", "in our DFT code's spheres, which differ from VASP's, its magnetic atoms nearest the interface have 2.4 to 2.9 µB on Cr, against 3.0 to 3.2 µB on Cr at the bare face; inside the slab they have 2.5 µB on Cr", "Cr's cells are counted as magnetic ones, and its slab's moments needn't cancel", "with spins started as in the bulk, the joined cell has −8.3 µB, and its parts −2.6"], "moments_of_the_structures_atoms_bohr_magnetons": [-3.32, 3.0, -2.59, 2.59, -2.49, 2.49, -2.48, 2.46, -2.46, 2.44, -2.5, 2.44, -2.5, 2.81, -3.32, 2.99, -2.59, 2.59, -2.49, 2.49, -2.47, 2.48, -2.47, 2.38, -2.47, 2.45, -2.36, 2.85, -3.32, 3.0, -2.6, 2.59, -2.49, 2.5, -2.48, 2.48, -2.51, 2.44, -2.47, 2.72, -2.5, 2.85, -3.32, 3.0, -2.59, 2.59, -2.49, 2.49, -2.48, 2.48, -2.47, 2.44, -2.47, 2.45, -2.5, 2.86, -0.41, 0.03, 0.01, -0.0, -0.01, -0.0, 0.01, 0.0, -0.09, -0.0, -0.41, 0.03, 0.01, -0.0, -0.01, 0.0, 0.01, -0.0, -0.03, -0.03, -0.41, 0.03, 0.01, -0.0, -0.01, 0.0, -0.0, -0.0, 0.08, -0.0, -0.41, 0.03, 0.01, -0.0, -0.01, 0.0, 0.01, -0.0, -0.03, -0.0, -0.41, 0.03, 0.01, -0.0, -0.0, -0.0, 0.01, 0.0, -0.09, 0.02, -0.41, 0.03, 0.01, -0.0, -0.01, 0.0, -0.0, 0.0, -0.03, 0.02, -0.41, 0.03, 0.01, -0.0, -0.01, -0.0, -0.0, -0.0, -0.09, 0.02], "structure": {"cell_A": [[8.346, 0.0, 0.0], [-4.173, 7.228, 0.0], [0.0, 0.0, 40.32]], "symbols": "Cr Cr Cr Cr Cr Cr Cr Cr Cr Cr Cr Cr Cr Cr Cr Cr Cr Cr Cr Cr Cr Cr Cr Cr Cr Cr Cr Cr Cr Cr Cr Cr Cr Cr Cr Cr Cr Cr Cr Cr Cr Cr Cr Cr Cr Cr Cr Cr Cr Cr Cr Cr Cr Cr Cr Cr Ti C Ti Al Ti C Ti C Ti Al Ti C Ti Al Ti C Ti C Ti Al Ti C Ti Al Ti C Ti C Ti Al Ti C Ti Al Ti C Ti C Ti Al Ti C Ti Al Ti C Ti C Ti Al Ti C Ti Al Ti C Ti C Ti Al Ti C Ti Al Ti C Ti C Ti Al", "substrate_atoms": 56, "positions_from_the_learned_potential_A": [[2.09, 1.2, 7.17], [-0.0, 0.0, 8.02], [-0.0, 2.41, 8.87], [2.09, 1.2, 9.72], [-0.0, 0.0, 10.57], [0.0, 2.41, 11.43], [2.09, 1.2, 12.28], [-0.0, 0.0, 13.13], [0.0, 2.41, 13.98], [2.09, 1.2, 14.83], [-0.0, 0.0, 15.69], [0.0, 2.41, 16.54], [2.09, 1.2, 17.39], [0.0, 0.0, 18.24], [0.0, 4.82, 7.17], [-2.09, 3.61, 8.02], [-2.09, 6.02, 8.87], [-0.0, 4.82, 9.72], [-2.09, 3.61, 10.57], [-2.09, 6.02, 11.43], [-0.0, 4.82, 12.28], [-2.09, 3.61, 13.13], [-2.09, 6.02, 13.98], [0.0, 4.82, 14.83], [-2.09, 3.61, 15.69], [-2.09, 6.02, 16.54], [0.0, 4.82, 17.39], [-2.09, 3.61, 18.24], [6.26, 1.2, 7.17], [4.17, 0.0, 8.02], [4.17, 2.41, 8.87], [6.26, 1.2, 9.72], [4.17, 0.0, 10.57], [4.17, 2.41, 11.43], [6.26, 1.2, 12.28], [4.17, 0.0, 13.13], [4.17, 2.41, 13.98], [6.26, 1.2, 14.83], [4.17, 0.0, 15.69], [4.17, 2.41, 16.54], [6.26, 1.2, 17.39], [4.17, 0.0, 18.24], [4.17, 4.82, 7.17], [2.09, 3.61, 8.02], [2.09, 6.02, 8.87], [4.17, 4.82, 9.72], [2.09, 3.61, 10.57], [2.09, 6.02, 11.43], [4.17, 4.82, 12.28], [2.09, 3.61, 13.13], [2.09, 6.02, 13.98], [4.17, 4.82, 14.83], [2.09, 3.61, 15.69], [2.09, 6.02, 16.54], [4.17, 4.82, 17.39], [2.09, 3.61, 18.24], [8.33, 0.01, 33.15], [4.75, 5.51, 32.09], [2.96, 5.86, 30.95], [8.33, 0.01, 28.73], [2.96, 5.86, 26.46], [4.75, 5.51, 25.42], [8.32, 0.01, 24.17], [2.96, 5.84, 22.88], [4.75, 5.56, 21.88], [4.1, 4.02, 19.79], [1.18, 6.2, 33.15], [1.77, 4.48, 32.09], [-0.02, 4.82, 30.95], [1.17, 6.2, 28.73], [-0.02, 4.83, 26.46], [1.77, 4.48, 25.42], [1.16, 6.18, 24.12], [-0.02, 4.83, 22.81], [1.84, 4.44, 21.78], [-0.0, 4.82, 19.85], [3.56, 4.14, 33.15], [4.16, 2.41, 32.09], [2.37, 2.76, 30.95], [3.56, 4.14, 28.73], [2.36, 2.76, 26.46], [4.15, 2.42, 25.42], [3.55, 4.15, 24.16], [2.33, 2.75, 22.9], [4.15, 2.41, 21.95], [2.8, 1.53, 19.8], [-1.81, 5.17, 33.15], [-1.21, 3.45, 32.09], [5.35, 3.79, 30.95], [-1.81, 5.17, 28.73], [5.34, 3.79, 26.46], [-1.21, 3.45, 25.42], [-1.78, 5.17, 24.12], [5.35, 3.83, 22.9], [-1.29, 3.41, 21.77], [5.59, 1.67, 19.79], [0.58, 3.1, 33.15], [1.17, 1.38, 32.09], [-0.61, 1.73, 30.95], [0.58, 3.11, 28.73], [-0.62, 1.73, 26.46], [1.17, 1.38, 25.42], [0.56, 3.13, 24.12], [-0.63, 1.74, 22.88], [1.14, 1.37, 21.88], [-0.03, 2.32, 19.29], [2.96, 1.04, 33.15], [-0.61, 6.55, 32.09], [-2.4, 6.89, 30.95], [2.96, 1.04, 28.73], [-2.41, 6.89, 26.46], [-0.62, 6.55, 25.42], [2.96, 1.03, 24.16], [-2.39, 6.9, 22.88], [-0.62, 6.63, 21.77], [-2.16, 6.09, 19.29], [5.94, 2.07, 33.15], [6.54, 0.35, 32.09], [4.75, 0.69, 30.95], [5.94, 2.07, 28.73], [4.75, 0.7, 26.46], [6.54, 0.35, 25.42], [5.95, 2.08, 24.16], [4.77, 0.67, 22.9], [6.57, 0.33, 21.88], [2.18, 6.05, 19.29]], "relaxed_positions_A": [[2.09, 1.2, 7.17], [0.0, 0.0, 8.02], [0.0, 2.41, 8.87], [2.09, 1.2, 9.72], [0.0, 0.0, 10.57], [0.0, 2.41, 11.43], [2.09, 1.2, 12.28], [0.0, -0.0, 13.13], [0.0, 2.41, 13.98], [2.09, 1.21, 14.84], [0.0, -0.0, 15.66], [-0.0, 2.4, 16.52], [2.04, 1.17, 17.36], [0.0, -0.0, 18.21], [0.0, 4.82, 7.17], [-2.09, 3.61, 8.02], [-2.09, 6.02, 8.87], [0.0, 4.82, 9.72], [-2.09, 3.61, 10.57], [-2.09, 6.02, 11.43], [0.0, 4.82, 12.28], [-2.09, 3.61, 13.13], [-2.08, 6.02, 13.98], [0.0, 4.82, 14.82], [-2.09, 3.61, 15.69], [-2.09, 6.03, 16.53], [-0.0, 4.82, 17.3], [-2.05, 3.66, 18.2], [6.26, 1.2, 7.17], [4.17, 0.0, 8.02], [4.17, 2.41, 8.87], [6.26, 1.2, 9.72], [4.17, 0.0, 10.57], [4.17, 2.41, 11.43], [6.26, 1.2, 12.28], [4.17, 0.0, 13.13], [4.17, 2.41, 14.0], [6.26, 1.2, 14.84], [4.18, 0.0, 15.69], [4.17, 2.41, 16.63], [6.32, 1.17, 17.37], [4.2, -0.05, 18.2], [4.17, 4.82, 7.17], [2.09, 3.61, 8.02], [2.09, 6.02, 8.87], [4.17, 4.82, 9.72], [2.09, 3.61, 10.57], [2.09, 6.02, 11.43], [4.17, 4.82, 12.28], [2.09, 3.61, 13.13], [2.09, 6.02, 13.98], [4.17, 4.81, 14.84], [2.09, 3.61, 15.69], [2.09, 6.02, 16.53], [4.17, 4.88, 17.37], [2.03, 3.62, 18.2], [8.33, 0.01, 33.18], [4.76, 5.51, 32.11], [2.97, 5.86, 30.97], [8.33, 0.01, 28.75], [2.96, 5.86, 26.49], [4.75, 5.51, 25.44], [8.33, 0.01, 24.18], [2.96, 5.84, 22.89], [4.75, 5.54, 21.87], [4.09, 4.0, 19.74], [1.18, 6.2, 33.18], [1.78, 4.48, 32.11], [-0.01, 4.82, 30.97], [1.18, 6.2, 28.75], [-0.02, 4.83, 26.49], [1.77, 4.48, 25.44], [1.17, 6.18, 24.15], [-0.02, 4.82, 22.84], [1.82, 4.45, 21.79], [0.0, 4.82, 19.78], [3.56, 4.14, 33.18], [4.16, 2.42, 32.11], [2.37, 2.76, 30.97], [3.56, 4.14, 28.75], [2.37, 2.76, 26.49], [4.16, 2.42, 25.44], [3.56, 4.14, 24.17], [2.34, 2.75, 22.89], [4.16, 2.41, 21.93], [2.82, 1.54, 19.74], [-1.8, 5.17, 33.18], [-1.21, 3.45, 32.11], [5.35, 3.79, 30.97], [-1.8, 5.17, 28.75], [5.35, 3.79, 26.49], [-1.21, 3.45, 25.44], [-1.79, 5.17, 24.15], [5.35, 3.82, 22.89], [-1.25, 3.42, 21.79], [5.58, 1.68, 19.74], [0.58, 3.1, 33.18], [1.18, 1.38, 32.11], [-0.61, 1.73, 30.97], [0.58, 3.11, 28.75], [-0.61, 1.73, 26.49], [1.18, 1.38, 25.44], [0.57, 3.12, 24.15], [-0.62, 1.73, 22.89], [1.16, 1.36, 21.87], [-0.05, 2.29, 19.31], [2.97, 1.04, 33.18], [-0.61, 6.55, 32.11], [-2.4, 6.89, 30.97], [2.97, 1.04, 28.75], [-2.4, 6.89, 26.49], [-0.61, 6.55, 25.44], [2.96, 1.03, 24.17], [-2.39, 6.89, 22.89], [-0.61, 6.59, 21.79], [-2.17, 6.12, 19.32], [5.95, 2.07, 33.18], [6.54, 0.35, 32.11], [4.76, 0.69, 30.97], [5.95, 2.07, 28.75], [4.75, 0.7, 26.49], [6.54, 0.35, 25.44], [5.95, 2.07, 24.18], [4.78, 0.67, 22.9], [6.58, 0.34, 21.88], [2.21, 6.05, 19.32]], "largest_force_eV_per_A": 0.048}, "notes_on_the_results": {"warnings": ["The joined cell has rearranged, moving an atom of Al in Ti₅Al₂C₃ by 2.3 Å, and another search could end elsewhere."]}, "run_times": ["structure search with the learned potential PET-MAD and D3 (126 atoms): 491 s on 16 vCPUs (AMD EPYC).", "r²SCAN+rVV10 relaxation of a slab in our DFT code (126 atoms): 3,933 s on 16 vCPUs (AMD EPYC).", "r²SCAN+rVV10 relaxation of a slab in our DFT code, 7 runs (56 to 126 atoms): 33 to 1,067 s each on 16 vCPUs (AMD EPYC, Intel Xeon).", "r²SCAN+rVV10 single point of a slab in our DFT code, 3 runs (126 atoms): 412 to 483 s each on 60 vCPUs (Intel Xeon).", "r²SCAN+rVV10 single point of a slab in our DFT code, 4 runs (56 to 70 atoms): 16 to 108 s each on 16 vCPUs (AMD EPYC, Intel Xeon)."]}